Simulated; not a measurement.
{"material": "amorphous SiO₂/largely crystalline HfO₂ with an oxide layer of 75% Sr and 25% Tc", "family": "dipole layers between amorphous silica and largely crystalline hafnia", "design": {"dopant": "Tc", "codopant": "Sr", "share": 75}, "added_cations_1e14_per_cm2": {"Sr": 5.44, "Tc": 1.81}, "method": "Learned potentials made this structure. NEP89 quenched the two films, and PET-MAD relaxed them, and then, with every mass set to 25 u, melted the middle of the stack at 5000 K, held it at 3200 K for 4.5 ps, cooled it to 1400 K in 9 ps and then to 100 K, and relaxed it. r²SCAN at 500 eV (PAW, Γ point, dipole correction) then relaxed it for up to 12 steps, towards 0.12 eV/Å. Atoms tagged 0 stayed where the potentials put them, and those tagged 2 moved as one body. The undoped stacks' and crystalline oxides' values were calculated beforehand in the DFT code, with the same PAW files. A threshold shift is the vacuum step of a blank, which is the same stack with a layer of HfO₂, less this stack's. In trials with Tc alone, no chain of bonds joined the silica to the hafnia in 8 of 11 cells. The shift of such a cell is that of two separate faces with the oxide between them, and not of a bonded gate stack.", "check_against_measurements": "This method missed its check: for six elements, differences between mean shifts were 0.32 V off, where 0.25 was allowed and predicting no change gives 0.44. That supports a large change's direction, and not its size. The other quantities are unchecked. Measured with Sr alone, in other stacks: the most negative of five caps of unknown dose (Kirsch et al., Applied Physics Letters, 2008), whose shifts were 0.25 to 0.6 V in size (Sivasubramani et al., VLSI Symposium 2007). No measured shift was compared for Tc.", "limits": "There is no silicon channel, gate metal or fixed charge, and the layer was put at the interface by hand. The potentials have no explicit long-range electrostatics. PET-MAD's energies favour large dipoles more than r²SCAN's do, so it probably exaggerates differences between layers. The slab's free faces can set its gap. The melt's height is fixed by an assumed volume for each oxide, which the added thickness mostly repeats.", "note": "This is one small glass. Its step scatters from glass to glass by 0.6 to 1.2 V, depending on the layer, so only the mean of many is a prediction. A state's shares are as the DFT code divides it among the atoms, and another division would give other shares.", "zero_of_the_shifts": "The blank only adds HfO₂ to HfO₂, which should shift nothing, yet its vacuum step lies 0.26 ± 0.05 V from that of the stack with no layer, for an unknown cause. So the zero of these shifts is unsure by about that much, and those from the blank were mostly more negative than the measured ones.", "threshold_shift_of_all_cells_V": {"mean": -0.883, "standard_error": 0.09, "cells": 110, "mean_from_the_stack_with_no_layer": -0.602}, "r2SCAN": {"vacuum_step_hafnia_less_silica_eV": -0.336, "slab_gap_eV": 1.584, "highest_filled_state_shares": {"Si": 0.0, "O": 0.94, "Hf": 0.05, "Sr": 0.01, "Tc": 0.0}, "lowest_empty_state_shares": {"Si": 0.0, "O": 0.49, "Hf": 0.01, "Sr": 0.01, "Tc": 0.49}, "threshold_shift_V": -1.597, "largest_force_left_eV_per_angstrom": 0.108, "dopants": {"Sr": {"effective_coordination_number": 5.29, "oxygen_bond_angstrom": 2.525, "share_of_its_oxygens_on_Si": 0.44, "share_of_its_oxygens_on_Hf": 0.52}, "Tc": {"effective_coordination_number": 4.14, "oxygen_bond_angstrom": 1.737, "share_of_its_oxygens_on_Si": 0.11, "share_of_its_oxygens_on_Hf": 0.33}}, "Si_O_Si_bridges": 44, "oxygens_on_one_Si": 8, "O_O_bonds": 0}, "structure_from_the_learned_potentials": {"cell_angstrom": [10.5, 10.5, 30.0], "elements": "Si O O O O Si Si O O O Si O Si O O Si Si O Si Si O O O O O O O Si O O Si O O O O O O O Si O Si Si O O Si O Si O O O O Si O O O O Si O O O Si O O Si O O Si O O Si Si Si O Hf Hf O O O O O O O O Hf O Hf O O O O O Hf O Hf O Hf O O O O O Hf Hf O O Hf Hf O O O O O Hf Hf O O O O Hf Hf O O O O Hf Hf O O O O Hf Hf O O Hf Hf O Hf Hf O O O Hf O Sr O O Sr O O Sr O Sr Tc Sr O O Tc Sr O O O O O O", "tags": "000001011011011100101010101100101100001101100101011011011110000110100100221222121111112221212121122121112212111222111122122112111222222112212211111111111111111111111", "positions_angstrom": [[2.89, 8.423, 5.871], [7.888, 6.806, 6.219], [8.286, 2.009, 7.197], [9.665, 8.575, 5.723], [4.387, 8.602, 5.295], [0.026, 7.15, 16.507], [6.776, 9.222, 8.752], [4.325, 3.878, 9.593], [2.269, 3.237, 11.061], [8.072, 8.752, 7.888], [9.657, 9.565, 12.433], [0.085, 6.63, 10.409], [1.938, 3.24, 6.938], [7.175, 0.193, 9.267], [7.994, 6.007, 13.765], [9.431, 5.545, 10.021], [1.843, 8.073, 8.412], [3.144, 2.26, 6.458], [7.924, 6.871, 12.437], [1.388, 6.0, 6.412], [5.869, 2.037, 10.639], [4.971, 0.527, 5.705], [0.397, 7.587, 14.85], [1.742, 9.541, 5.513], [10.175, 4.109, 10.446], [8.966, 5.626, 8.407], [8.214, 5.963, 11.052], [0.657, 3.175, 11.438], [0.643, 9.047, 7.87], [0.4, 2.81, 6.633], [9.837, 0.965, 10.225], [2.182, 4.626, 6.175], [2.742, 8.835, 14.421], [0.535, 3.378, 12.961], [7.006, 9.18, 5.46], [5.868, 2.868, 6.15], [1.496, 6.551, 7.944], [10.315, 5.756, 6.115], [1.448, 8.185, 13.752], [6.192, 8.378, 9.983], [8.16, 8.385, 6.294], [7.087, 0.957, 10.681], [9.124, 7.8, 17.143], [10.125, 0.452, 6.243], [8.85, 5.644, 6.784], [0.542, 1.562, 11.109], [0.329, 9.528, 6.333], [2.081, 8.167, 10.018], [4.987, 1.571, 8.209], [8.489, 1.755, 10.714], [1.705, 7.013, 12.536], [9.874, 1.693, 7.215], [9.68, 9.956, 10.806], [6.812, 10.287, 11.771], [2.157, 7.042, 5.435], [6.468, 7.702, 12.436], [5.892, 8.925, 11.494], [2.535, 5.644, 10.329], [9.031, 8.072, 12.457], [5.635, 9.435, 7.625], [4.702, 1.822, 6.616], [6.578, 3.609, 8.511], [3.113, 8.473, 7.488], [1.61, 6.85, 10.899], [9.127, 0.143, 13.458], [1.97, 3.516, 8.522], [2.762, 4.122, 9.816], [10.328, 1.296, 8.699], [8.047, 4.34, 6.319], [5.423, 2.763, 9.251], [7.188, 3.207, 7.041], [5.518, 9.542, 6.012], [3.512, 2.06, 22.877], [0.012, 0.59, 24.27], [1.758, 7.388, 19.321], [7.008, 2.06, 22.882], [5.257, 4.547, 24.647], [5.263, 6.988, 24.698], [5.287, 8.604, 21.007], [5.264, 9.797, 24.643], [3.243, 1.671, 14.363], [9.061, 2.52, 14.647], [8.704, 8.675, 20.985], [3.661, 9.982, 20.558], [6.934, 8.716, 19.007], [10.457, 4.843, 20.561], [0.009, 4.588, 22.69], [0.006, 7.311, 22.885], [0.017, 9.839, 22.686], [10.435, 3.525, 18.99], [1.765, 9.794, 24.641], [5.275, 7.322, 19.362], [3.509, 4.588, 22.691], [3.579, 4.8, 20.541], [0.01, 2.062, 22.884], [7.015, 4.696, 20.484], [1.789, 8.892, 20.982], [3.51, 7.309, 22.887], [8.758, 4.547, 24.646], [7.001, 6.206, 18.838], [7.014, 7.307, 22.879], [1.704, 2.468, 19.179], [8.82, 7.403, 19.281], [3.552, 6.277, 19.024], [1.764, 1.736, 24.694], [3.513, 0.59, 24.268], [6.712, 9.719, 17.178], [8.756, 6.992, 24.705], [8.702, 5.938, 20.75], [3.594, 8.734, 18.97], [6.149, 7.972, 16.402], [3.516, 9.834, 22.687], [7.01, 5.841, 24.274], [8.758, 3.177, 23.172], [1.772, 5.923, 20.798], [0.215, 1.023, 19.381], [3.311, 3.635, 18.938], [10.077, 5.622, 16.317], [7.009, 0.592, 24.273], [8.76, 8.427, 23.17], [5.311, 0.633, 20.563], [1.758, 4.544, 24.646], [8.764, 9.8, 24.638], [2.869, 0.83, 19.349], [8.822, 2.138, 19.278], [1.76, 8.425, 23.17], [10.494, 8.723, 19.182], [5.333, 5.961, 20.792], [8.786, 3.398, 21.023], [5.258, 1.74, 24.7], [5.259, 3.179, 23.172], [5.263, 8.425, 23.171], [1.754, 6.986, 24.7], [7.011, 9.837, 22.689], [0.005, 5.84, 24.275], [7.002, 10.123, 20.537], [1.722, 3.326, 21.018], [1.761, 3.178, 23.17], [3.507, 5.839, 24.277], [7.294, 3.448, 18.915], [8.758, 1.74, 24.699], [7.011, 4.585, 22.691], [10.369, 10.011, 20.618], [5.27, 3.498, 20.992], [10.28, 5.158, 14.074], [2.188, 2.095, 16.947], [1.411, 7.624, 17.248], [2.611, 0.432, 12.266], [0.773, 9.36, 12.805], [9.24, 1.614, 17.061], [7.551, 5.998, 16.306], [4.999, 0.014, 16.785], [2.533, 9.906, 16.943], [9.287, 1.024, 15.412], [5.118, 8.902, 14.456], [0.01, 6.256, 19.075], [7.826, 10.454, 15.654], [3.092, 2.84, 15.633], [5.22, 2.136, 18.642], [4.442, 9.328, 11.989], [2.31, 4.226, 15.079], [0.401, 0.41, 15.427], [7.341, 0.683, 18.661], [8.672, 0.745, 20.827], [4.644, 3.274, 16.184]]}, "structure_after_r2SCAN": {"cell_angstrom": [10.5, 10.5, 30.0], "elements": "Si O O O O Si Si O O O Si O Si O O Si Si O Si Si O O O O O O O Si O O Si O O O O O O O Si O Si Si O O Si O Si O O O O Si O O O O Si O O O Si O O Si O O Si O O Si Si Si O Hf Hf O O O O O O O O Hf O Hf O O O O O Hf O Hf O Hf O O O O O Hf Hf O O Hf Hf O O O O O Hf Hf O O O O Hf Hf O O O O Hf Hf O O O O Hf Hf O O Hf Hf O Hf Hf O O O Hf O Sr O O Sr O O Sr O Sr Tc Sr O O Tc Sr O O O O O O", "tags": "000001011011011100101010101100101100001101100101011011011110000110100100221222121111112221212121122121112212111222111122122112111222222112212211111111111111111111111", "positions_angstrom": [[2.89, 8.423, 5.871], [7.888, 6.806, 6.219], [8.286, 2.009, 7.197], [9.665, 8.575, 5.723], [4.387, 8.602, 5.295], [0.038, 6.98, 16.179], [6.776, 9.222, 8.752], [4.337, 3.853, 9.591], [2.275, 3.153, 11.025], [8.072, 8.752, 7.888], [9.621, 9.431, 12.18], [0.088, 6.553, 10.411], [1.938, 3.24, 6.938], [7.156, 0.199, 9.252], [7.905, 5.901, 13.65], [9.435, 5.472, 10.008], [1.843, 8.073, 8.412], [3.144, 2.26, 6.458], [7.832, 6.781, 12.339], [1.388, 6.0, 6.412], [5.884, 2.029, 10.64], [4.971, 0.527, 5.705], [0.261, 7.533, 14.555], [1.742, 9.541, 5.513], [10.183, 4.045, 10.488], [8.966, 5.626, 8.407], [8.177, 5.86, 10.983], [0.683, 3.053, 11.439], [0.643, 9.047, 7.87], [0.4, 2.81, 6.633], [9.815, 0.908, 10.192], [2.182, 4.626, 6.175], [2.599, 8.872, 14.251], [0.625, 3.227, 12.974], [7.006, 9.18, 5.46], [5.868, 2.868, 6.15], [1.496, 6.551, 7.944], [10.315, 5.756, 6.115], [1.374, 8.127, 13.561], [6.171, 8.373, 9.966], [8.16, 8.385, 6.294], [7.073, 0.921, 10.691], [9.118, 7.585, 16.771], [10.125, 0.452, 6.243], [8.85, 5.644, 6.784], [0.535, 1.45, 11.093], [0.329, 9.528, 6.333], [2.08, 8.125, 10.005], [4.987, 1.571, 8.209], [8.488, 1.7, 10.726], [1.766, 6.901, 12.468], [9.874, 1.693, 7.215], [9.624, 9.846, 10.573], [6.744, 10.242, 11.744], [2.157, 7.042, 5.435], [6.384, 7.597, 12.369], [5.83, 8.884, 11.491], [2.561, 5.592, 10.293], [8.932, 7.98, 12.292], [5.635, 9.435, 7.625], [4.702, 1.822, 6.616], [6.578, 3.609, 8.511], [3.113, 8.473, 7.488], [1.629, 6.785, 10.842], [9.125, 0.101, 13.104], [1.97, 3.516, 8.522], [2.776, 4.068, 9.817], [10.328, 1.296, 8.699], [8.047, 4.34, 6.319], [5.44, 2.748, 9.26], [7.188, 3.207, 7.041], [5.518, 9.542, 6.012], [3.65, 1.925, 22.371], [0.149, 0.454, 23.764], [1.893, 7.259, 18.849], [7.145, 1.924, 22.375], [5.394, 4.412, 24.141], [5.4, 6.853, 24.192], [5.388, 8.474, 20.462], [5.401, 9.661, 24.137], [3.486, 2.104, 13.878], [8.802, 2.407, 14.225], [8.867, 8.578, 20.535], [3.801, 9.839, 20.063], [7.132, 8.591, 18.605], [10.591, 4.713, 20.08], [0.146, 4.452, 22.184], [0.144, 7.176, 22.378], [0.154, 9.703, 22.18], [10.565, 3.416, 18.481], [1.902, 9.658, 24.135], [5.401, 7.22, 18.686], [3.647, 4.453, 22.185], [3.734, 4.716, 20.035], [0.147, 1.927, 22.378], [7.146, 4.586, 20.004], [1.921, 8.771, 20.474], [3.648, 7.173, 22.381], [8.895, 4.412, 24.139], [7.217, 6.06, 18.448], [7.152, 7.172, 22.372], [1.839, 2.38, 18.688], [8.93, 7.277, 18.897], [3.647, 6.17, 18.48], [1.902, 1.6, 24.187], [3.65, 0.454, 23.762], [6.843, 9.529, 16.772], [8.893, 6.856, 24.198], [8.859, 5.81, 20.352], [3.683, 8.64, 18.442], [5.993, 7.587, 16.516], [3.654, 9.698, 22.18], [7.148, 5.706, 23.768], [8.896, 3.042, 22.666], [1.916, 5.801, 20.314], [0.371, 0.905, 18.845], [3.449, 3.543, 18.444], [10.167, 5.436, 15.932], [7.146, 0.456, 23.766], [8.897, 8.292, 22.663], [5.437, 0.511, 20.086], [1.895, 4.408, 24.14], [8.901, 9.665, 24.131], [3.018, 0.735, 18.845], [8.96, 2.032, 18.755], [1.897, 8.289, 22.663], [10.612, 8.632, 18.673], [5.459, 5.84, 20.178], [8.924, 3.263, 20.506], [5.395, 1.605, 24.194], [5.396, 3.044, 22.666], [5.4, 8.29, 22.664], [1.891, 6.851, 24.193], [7.148, 9.702, 22.183], [0.143, 5.704, 23.769], [7.122, 10.002, 20.078], [1.839, 3.191, 20.517], [1.898, 3.042, 22.664], [3.644, 5.704, 23.771], [7.44, 3.359, 18.374], [8.895, 1.605, 24.193], [7.149, 4.45, 22.184], [10.51, 9.903, 20.11], [5.417, 3.373, 20.482], [10.262, 5.169, 13.683], [2.342, 2.146, 16.422], [1.474, 7.474, 16.793], [2.591, 0.371, 12.394], [0.726, 9.203, 12.506], [9.33, 1.579, 16.61], [7.655, 5.511, 16.151], [5.131, -0.299, 16.181], [2.51, 9.914, 16.646], [9.329, 0.977, 14.96], [4.858, 8.171, 14.454], [0.129, 6.142, 18.618], [8.112, 10.172, 15.356], [3.3, 3.078, 15.277], [5.347, 2.031, 18.222], [4.374, 9.208, 12.002], [2.593, 4.554, 14.873], [0.508, 0.565, 14.847], [7.389, 0.537, 18.117], [8.802, 0.626, 20.267], [4.868, 3.377, 15.889]]}, "run_times": ["melt and quench of 2 cells with the learned potential PET-MAD, 64 runs (165 atoms): 2,570 to 5,866 s each on 4 vCPUs (AMD EPYC, Intel Xeon).", "r²SCAN relaxation, 127 runs (165 atoms): 171 to 1,228 s each on 16 vCPUs (AMD EPYC, Intel Xeon).", "HSE06 single point, 4 runs (165 atoms): 699 to 2,235 s each on 16 vCPUs (AMD EPYC, Intel Xeon)."]}